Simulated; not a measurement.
{"series": "Wet etching by HCl, with 3 further water molecules: SiF–NHSiH₃, with F or NHSiH₃ on the centre", "what_changes": "the number of NHSiH₃ groups on the centre", "about": "These values are gathered from the members' own records, and the series may have further members that aren't given here. A pair of members is compared in the methods that have both. The methods disagree on it if two put it in opposite orders, each by more than any stated margin, and it's otherwise too close to tell if one is within that margin. Signs are counted likewise. A percentage is null where the mean size is within the margin. Agreement between methods doesn't show that they're right.", "quantities": [{"quantity": "the free-energy barrier at 25 °C, in kJ/mol, as the largest rise from the separate reactants, their complex or an intermediate", "methods_and_checks": ["Each cluster is a free molecule, whose name gives the bond that breaks after a dash, or as atoms 1 and 2 of its SMILES, and one step's rate isn't a film's etch rate. The functionals' values are def2-TZVPD single points by PySCF 2.15.1, in SMD water unless another continuum is named, on B3LYP-D4's structures, which a learned potential proposed, and with B3LYP-D4's vibrations. Any CCSD(T) is Psi4 1.11's DLPNO, with MP2's correction to the basis limit and ωB97M-V's solvation. The separate reactants are the cluster alone, and the etchant with its waters, each at 1 mol/L but for water, which is pure. Every method's barrier is along the path whose top is the lowest found by ωB97M-V, though it may start from a minimum beside that path, and every method's highest free energy is on that same path, which needn't be the lowest by the other methods. These calculations missed their check against measurements. ωB97M-V's barriers are 13 kJ/mol (17%) off on average for molecules in water, and order 49 of 53 clearly different pairs rightly, but its differences are about as far off as the measured ones are large. Against films' etch rates it's 27 kJ/mol (30%) off for Si, Ge and their compounds, and 44 (54%) too low for metals' oxides. It orders only 24 of 35 clear pairs of films rightly, and wrongly makes nitride faster than silica in dilute HF, and Ge slower than Si in H₂O₂.", "The etchant's parts start together, and the cost of bringing them together from a dilute bath is left out."], "members": [{"member": "SiF₃–NHSiH₃", "note": "Associative. Its zero leaves out the coming together of Cl⁻ and H₃O⁺ from a dilute bath, whose free energy is +22 kJ/mol by ωB97M-V at 1 mol/L, from three waters round each.", "ωB97M-V": 63.8, "PBE0-D3(BJ)": 63.8, "r²SCAN-D4": 65.6, "CCSD(T)": 61.6, "ωB97M-V in C-PCM": 72.1}, {"member": "Si(NHSiH₃)₂F–NHSiH₃", "note": "Associative. Its zero leaves out the coming together of Cl⁻ and H₃O⁺ from a dilute bath, whose free energy is +22 kJ/mol by ωB97M-V at 1 mol/L, from three waters round each.", "ωB97M-V": 48.3, "PBE0-D3(BJ)": 59.1, "LC-ωPBE-D3(BJ)": 53.6}]}, {"quantity": "the path's highest free energy above the separate reactants at 25 °C, in kJ/mol", "methods_and_checks": ["Each cluster is a free molecule, whose name gives the bond that breaks after a dash, or as atoms 1 and 2 of its SMILES, and one step's rate isn't a film's etch rate. The functionals' values are def2-TZVPD single points by PySCF 2.15.1, in SMD water unless another continuum is named, on B3LYP-D4's structures, which a learned potential proposed, and with B3LYP-D4's vibrations. Any CCSD(T) is Psi4 1.11's DLPNO, with MP2's correction to the basis limit and ωB97M-V's solvation. The separate reactants are the cluster alone, and the etchant with its waters, each at 1 mol/L but for water, which is pure. Every method's barrier is along the path whose top is the lowest found by ωB97M-V, though it may start from a minimum beside that path, and every method's highest free energy is on that same path, which needn't be the lowest by the other methods. These calculations missed their check against measurements. ωB97M-V's barriers are 13 kJ/mol (17%) off on average for molecules in water, and order 49 of 53 clearly different pairs rightly, but its differences are about as far off as the measured ones are large. Against films' etch rates it's 27 kJ/mol (30%) off for Si, Ge and their compounds, and 44 (54%) too low for metals' oxides. It orders only 24 of 35 clear pairs of films rightly, and wrongly makes nitride faster than silica in dilute HF, and Ge slower than Si in H₂O₂.", "The etchant's parts start together, and the cost of bringing them together from a dilute bath is left out."], "members": [{"member": "SiF₃–NHSiH₃", "ωB97M-V": 39.8, "PBE0-D3(BJ)": 49.2, "r²SCAN-D4": 42.5, "CCSD(T)": 47.1, "ωB97M-V in C-PCM": 47.4}, {"member": "Si(NHSiH₃)₂F–NHSiH₃", "ωB97M-V": 48.3, "PBE0-D3(BJ)": 59.1, "LC-ωPBE-D3(BJ)": 53.6}]}, {"quantity": "the free energy of the whole reaction with the neutral reagent, between separate molecules with no explicit water at 25 °C, in kJ/mol", "methods_and_checks": ["Each cluster is a free molecule, whose name gives the bond that breaks after a dash, or as atoms 1 and 2 of its SMILES, and one step's rate isn't a film's etch rate. The functionals' values are def2-TZVPD single points by PySCF 2.15.1, in SMD water unless another continuum is named, on B3LYP-D4's structures, which a learned potential proposed, and with B3LYP-D4's vibrations. Any CCSD(T) is Psi4 1.11's DLPNO, with MP2's correction to the basis limit and ωB97M-V's solvation. The separate reactants are the cluster alone, and the etchant with its waters, each at 1 mol/L but for water, which is pure.", "Against eight measured equilibria, ωB97M-V's net reactions are 28 kJ/mol (109%) too favourable for the four in which HF replaces a borate's OH, and 6 (47%) off on average for the rest."], "members": [{"member": "SiF₃–NHSiH₃", "ωB97M-V": 1.3, "PBE0-D3(BJ)": -0.5, "r²SCAN-D4": -2.5, "LC-ωPBE-D3(BJ)": 4.1, "CCSD(T)": 1.8, "ωB97M-V in C-PCM": 1.1}, {"member": "Si(NHSiH₃)₂F–NHSiH₃", "ωB97M-V": -22.7, "PBE0-D3(BJ)": -23.7, "r²SCAN-D4": -25.6, "LC-ωPBE-D3(BJ)": -18.0, "CCSD(T)": -23.1, "ωB97M-V in C-PCM": -20.5}], "agreement": {"margin": 4.0, "all methods": {"on_each_member's_sign": {"agree": 1, "disagree": 0, "too_close_to_tell": 1}, "on_each_pair's_order": {"agree": 1, "disagree": 0}}, "PBE0-D3(BJ) against ωB97M-V": {"on_each_member's_sign": {"agree": 1, "disagree": 0, "too_close_to_tell": 1}, "on_each_pair's_order": {"agree": 1, "disagree": 0}, "mean_difference": -1.4, "mean_absolute_difference_as_percent_of_the_mean_size": 11.7, "mean_absolute_difference_in_changes_between_members_as_percent_of_their_mean_size": 3.3}, "r²SCAN-D4 against ωB97M-V": {"on_each_member's_sign": {"agree": 1, "disagree": 0, "too_close_to_tell": 1}, "on_each_pair's_order": {"agree": 1, "disagree": 0}, "mean_difference": -3.35, "mean_absolute_difference_as_percent_of_the_mean_size": 27.9, "mean_absolute_difference_in_changes_between_members_as_percent_of_their_mean_size": 3.7}, "LC-ωPBE-D3(BJ) against ωB97M-V": {"on_each_member's_sign": {"agree": 1, "disagree": 0, "too_close_to_tell": 1}, "on_each_pair's_order": {"agree": 1, "disagree": 0}, "mean_difference": 3.75, "mean_absolute_difference_as_percent_of_the_mean_size": 31.2, "mean_absolute_difference_in_changes_between_members_as_percent_of_their_mean_size": 7.9}, "CCSD(T) against ωB97M-V": {"on_each_member's_sign": {"agree": 1, "disagree": 0, "too_close_to_tell": 1}, "on_each_pair's_order": {"agree": 1, "disagree": 0}, "mean_difference": 0.05, "mean_absolute_difference_as_percent_of_the_mean_size": 3.8, "mean_absolute_difference_in_changes_between_members_as_percent_of_their_mean_size": 3.8}, "ωB97M-V in C-PCM against ωB97M-V": {"on_each_member's_sign": {"agree": 1, "disagree": 0, "too_close_to_tell": 1}, "on_each_pair's_order": {"agree": 1, "disagree": 0}, "mean_difference": 1.0, "mean_absolute_difference_as_percent_of_the_mean_size": 10.0, "mean_absolute_difference_in_changes_between_members_as_percent_of_their_mean_size": 10.0}}}]}